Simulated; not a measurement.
{"formula": "Cs2LiScAs2", "space_group": "Ibam", "property": "relaxed structure and formation energy", "method": {"name": "r²SCAN+rVV10", "program": "dft"}, "notes": ["A learned potential took the relaxation's first steps, and DFT finished it. No distortion of lower symmetry was looked for, except any that an order of spins or orbitals brings, so the crystal may be unstable against one.", "The hull is built from a list of measured and predicted phases of these elements, in the same method. Most of those were relaxed by a learned potential and then loosely by DFT, which in a few left the potential's cell as it was.", "In our tests the cohesive energies of 22 transition metals missed by 0.4 eV per atom on average, and a compound carries its elements' errors in proportion.", "Our list of phases has no other structure of this formula, so none was compared.", "The gap in r²SCAN+rVV10 is typically 20 to 30% too narrow, by our tests."], "structure": {"cell": {"a": 6.714, "b": 16.308, "c": 6.746}, "sites": [["Cs", "8j", 0.2146, 0.1807, 0], ["Li", "4a", 0, 0, 0.25], ["Sc", "4b", 0.5, 0, 0.25], ["As", "8j", 0.2324, 0.4178, 0]], "relaxed_in": "r²SCAN+rVV10", "before_relaxation": {"source": "a guess, made by putting other elements into another crystal's structure, and relaxing or resizing it with learned potentials", "space_group": "Ibam", "cell": {"a": 6.771, "b": 16.462, "c": 6.793}, "sites": [["Cs", "8j", 0.2173, 0.178, 0], ["Li", "4a", 0, 0, 0.25], ["Sc", "4b", 0.5, 0, 0.25], ["As", "8j", 0.2321, 0.4185, 0]]}}, "values": {"formation_energy_eV_per_atom": -0.994, "energy_above_hull_meV_per_atom": 0, "cohesive_energy_eV_per_atom": 3.25, "band_gap_eV": 1.34, "gap_is_direct": false, "least_direct_gap_eV": 1.57, "density_g_per_cm3": 4.2, "volume_Å3_per_atom": 30.78, "magnetic_order": "none", "dimensions_of_bonding": 3, "is_polar": false, "nearest_neighbours_Å": {"Sc–As": 2.66, "Li–As": 2.81, "Cs–As": 3.61}, "neighbours": {"Cs": "5 As at 3.61 to 3.87 Å and 2 Li at 3.69 Å [1 more As at 4.30 Å]", "Li": "4 As at 2.81 Å [LiAs₄ tetrahedron, angles 100 to 123°]", "Sc": "4 As at 2.66 Å, 2 Li at 3.36 Å and 2 Sc at 3.37 Å [ScAs₄ tetrahedron, angles 101 to 119°]", "As": "2 Sc at 2.66 Å, 2 Li at 2.81 Å and 5 Cs at 3.61 to 3.87 Å"}, "shortest_distances_of_other_pairs_Å": {"Li–Li": 3.37, "Cs–Sc": 3.9}, "lowest_mixture_of_other_formulas": [{"formula": "Cs3ScAs2", "space_group": "Ibam", "share_of_atoms": 0.5, "formation_energy_eV_per_atom": -0.873, "structure_is_from": "our own calculations"}, {"formula": "CsLi2As", "space_group": "Pmmn", "share_of_atoms": 0.333, "formation_energy_eV_per_atom": -0.72, "structure_is_by_analogy": true}, {"formula": "ScAs", "space_group": "Fm-3m", "share_of_atoms": 0.167, "formation_energy_eV_per_atom": -1.612, "structure_is_from": "the Materials Project"}], "energy_above_that_mixture_meV_per_atom": -49}, "notes_on_the_results": {"notes": ["Through its 4 As, Li shares edges with 2 Li and 2 Sc, and corners with 4 Sc. Through its 4 As, Sc shares edges with 2 Li and 2 Sc, and corners with 4 Li. That count leaves out Cs.", "The formation energy is relative to bcc Cs, bcc Li, hcp Sc (ferromagnetic in r²SCAN+rVV10, unlike the real metal; the moments lower that metal by about 40 meV per Sc atom) and grey As.", "The relaxed crystal is itself among the listed phases, one built by analogy with a form of Cs₂LiAlAs₂.", "No moments survive from a start with parallel spins.", "The band gap is indirect, from a point near k = (0.5, 0, 0) to Γ. The least direct gap lies at a point near k = (0.5, 0, 0). Here k is in the reciprocal axes of the conventional cell."], "on_the_method": {"known_error": "On compounds with a large volume per atom in our tests, it missed measured formation enthalpies by 0.06 eV per atom and volumes by 1.7% on average. Its competing phases and elements may have used any of our builds. Put on one zero, their energies agreed within 0.13 meV per atom in nine of ten, but about one magnetic run in fifty ended in another state."}}, "run_times": {"relaxation_and_ground_state": ["The learned potential PET-MAD, first guess at the structure, which DFT may not use (12 atoms): 12 s on 4 vCPUs (Intel Xeon).", "r²SCAN+rVV10 single point, 2 runs (12 atoms): 12 s (120 k-points) and 15 s (32 k-points, spin-polarised) on 4 vCPUs (AMD EPYC).", "r²SCAN+rVV10 relaxation (12 atoms, 32 k-points, 6 steps): 36 s on 16 vCPUs (Intel Xeon).", "r²SCAN+rVV10 single point with band energies (12 atoms, 32 k-points, bands at 61 k-points): 7 s on 16 vCPUs (AMD EPYC).", "r²SCAN+rVV10 single point with band energies, 2 runs (12 atoms, 32 k-points): 14 s (bands at 23 k-points) and 15 s (bands at 22 k-points) on 4 vCPUs.", "Together these used 16 vCPU-minutes."]}}